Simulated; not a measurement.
{"formula": "Zn4MnO5", "space_group": "Cm", "property": "effective masses", "method": {"name": "r²SCAN+U without spin–orbit coupling or phonons, as the bare bands' conductivity masses, averaged over each edge's carriers at 300 K", "program": "The DFT code and BoltzTraP2 26.3.1"}, "notes": ["A carrier's mass is the harmonic mean over directions.", "The distance to the next band is the least at one k-point, among the states within 0.1 eV of the edge.", "The masses are averaged over magnetic domains.", "The moments are held in their order, which a real crystal may have lost at 300 K. Another order, even of nearly the same energy, can halve or double a heavy mass.", "These masses can depend strongly on the U, and with the same U two codes differed by a quarter in one of our tests. Real carriers in such a crystal may hop as small polarons, which are left out.", "The remaining notes are on the crystal's structure and ground state.", "In our tests on oxides of divalent Mn or Ni, the gap in r²SCAN with a U was mostly too narrow, by up to 1.8 eV.", "r²SCAN+U can choose the wrong magnetic order, or give one to a crystal that really has none."], "caution": "Some of these results are doubtful; see the notes after them.", "values": {"electron_mass_mₑ": 0.23, "electron_masses_by_direction_mₑ": {"at 16° from [101]": 0.22, "across that direction": 0.23}, "electron_density_of_states_mass_mₑ": 0.22, "effective_density_of_conduction_states_at_300_K_per_cm3": 2.6e+18, "distance_to_the_next_conduction_band_of_its_spin_eV": 1.66, "hole_mass_mₑ": 5.0, "hole_masses_by_direction_mₑ": {"along a": 2.0, "along b": 16, "normal to the ab plane": 26}, "hole_density_of_states_mass_mₑ": 6.5, "effective_density_of_valence_states_at_300_K_per_cm3": 4.2e+20, "distance_to_the_next_valence_band_of_its_spin_eV": 0.02}, "structure": {"cell": {"a": 11.95, "b": 3.251, "c": 12.494, "beta": 93.35}, "sites": [["Zn", "2a", 0, 0, 0], ["Zn", "2a", 0.0651, 0, 0.3638], ["Zn", "2a", 0.2, 0, 0.5996], ["Zn", "2a", 0.3991, 0, 0.2001], ["Zn", "2a", 0.596, 0, 0.7975], ["Zn", "2a", 0.6638, 0, 0.1672], ["Zn", "2a", 0.7949, 0, 0.3957], ["Zn", "2a", 0.8639, 0, 0.766], ["Mn", "2a", 0.2653, 0, 0.9664], ["Mn", "2a", 0.4647, 0, 0.5628], ["O", "2a", 0.0153, 0, 0.8423], ["O", "2a", 0.1477, 0, 0.0792], ["O", "2a", 0.2153, 0, 0.4419], ["O", "2a", 0.3487, 0, 0.6773], ["O", "2a", 0.4217, 0, 0.0446], ["O", "2a", 0.5502, 0, 0.2752], ["O", "2a", 0.6203, 0, 0.6425], ["O", "2a", 0.7472, 0, 0.8698], ["O", "2a", 0.8162, 0, 0.2401], ["O", "2a", 0.9469, 0, 0.4662]], "relaxed_in": "r²SCAN+U (U = 1.7 eV on Mn)", "starting_structure": "a calculated one from the Materials Project"}, "ground_state": {"method": "r²SCAN+U", "program": "dft", "energy_above_hull_meV_per_atom": 9, "magnetic_order": "antiferromagnetic"}, "notes_on_the_results": {"notes": ["The gap of these bands, 0.89 eV, is well under HSE06's, 1.91, so a light band's mass is probably too light.", "The magnetic cell is twice as large as the crystal's primitive cell. That folds the bands, so the next band can be the same one, brought from another wavevector.", "The remaining notes are on the crystal's structure and ground state.", "The crystal's relaxation began in space group P1 with 20 atoms in the primitive cell, and ended within 0.03 Å of the higher symmetry of space group Cm."], "on_the_method": {"known_error": "We have no test on magnets or on bands as narrow as its holes', whose masses depend strongly on the functional and the U, and whose real carriers often hop as small polarons."}}, "run_times": {"this_property": ["r²SCAN+U single point with band energies, 8 runs (40 atoms, 96 k-points, spin-polarised): from 1.9 min (bands at 53 k-points) to 4.9 min (bands at 240 k-points) on 16 vCPUs, summing to 29 min.", "BoltzTraP2, band interpolation and Boltzmann transport (40 atoms, 14 bands, 525 irreducible k-points): 41 s on 4 vCPUs (Intel Xeon).", "Together these used 7.8 vCPU-hours."]}}